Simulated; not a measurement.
{"formula": "Ba2Fe2OSe2F2", "space_group": "I4/mmm", "property": "effective masses", "method": {"name": "r²SCAN without spin–orbit coupling or phonons, as the bare bands' conductivity masses, averaged over each edge's carriers at 300 K", "program": "The DFT code and BoltzTraP2 26.3.1", "known_error": "We have no test on magnets or on bands as narrow as its electrons' and holes', whose masses depend strongly on the functional, and whose real carriers often hop as small polarons."}, "notes": ["A carrier's mass is the harmonic mean over directions.", "The distance to the next band is the least at one k-point, among the states within 0.1 eV of the edge.", "The masses are averaged over magnetic domains.", "The moments are held in their order, which a real crystal may have lost at 300 K. Another order, even of nearly the same energy, can halve or double a heavy mass.", "Values are capped at 50 mₑ. A heavier mass is only rough, and the interpolation's noise can make it far too light.", "The magnetic cell is 4 times as large as the crystal's primitive cell. That folds the bands, so the next band can be the same one, brought from another wavevector.", "The remaining notes are on the crystal's structure and ground state.", "r²SCAN can choose the wrong magnetic order, or give one to a crystal that really has none.", "r²SCAN puts the magnetic metals Cr, Fe and Co too low in energy beside many of their compounds, so this crystal's energy above the hull may be too high."], "caution": "Some of these results are doubtful; see the notes after them.", "values": {"electron_mass_mₑ": "over 50", "electron_masses_by_direction_mₑ": {"in the ab plane": "over 50", "along c": "over 50"}, "electron_density_of_states_mass_mₑ": 15, "effective_density_of_conduction_states_at_300_K_per_cm3": 1.4e+21, "distance_to_the_next_conduction_band_of_its_spin_eV": 0.52, "hole_mass_mₑ": 6.6, "hole_masses_by_direction_mₑ": {"in the ab plane": 4.4, "along c": "over 50"}, "hole_density_of_states_mass_mₑ": 7.5, "effective_density_of_valence_states_at_300_K_per_cm3": 5.1e+20, "distance_to_the_next_valence_band_of_its_spin_eV": 0.13}, "structure": {"cell": {"a": 4.175, "c": 19.726}, "sites": [["Ba", "4e", 0, 0, 0.1695], ["Fe", "4c", 0, 0.5, 0], ["O", "2a", 0, 0, 0], ["Se", "4e", 0, 0, 0.4116], ["F", "4d", 0, 0.5, 0.25]], "relaxed_in": "r²SCAN", "starting_structure": "a measured one from the Crystallography Open Database"}, "ground_state": {"method": "r²SCAN", "program": "dft", "energy_above_hull_meV_per_atom": 31, "magnetic_order": "antiferromagnetic"}, "notes_on_the_results": {"notes": ["Electrons: 73 mₑ in the ab plane and 1300 along c, with a harmonic mean of 110. Their density-of-states mass, with all bands and valleys, is 14.6 mₑ. At the edge's own wavevector, the next band of its spin lies 0.54 eV higher. Among the states within 0.1 eV of the edge, that vertical distance falls to about 0.52 eV.", "Holes: 4.40 mₑ in the ab plane and 21000 along c, with a harmonic mean of 6.61. Their density-of-states mass, with all bands and valleys, is 7.49 mₑ. At the edge's own wavevector, the next band of its spin lies 0.18 eV lower. Among the states within 0.1 eV of the edge, that vertical distance falls to about 0.13 eV.", "HSE06 puts a band edge in another valley, so the masses may differ from these.", "The gap of these bands, 0.78 eV, is well under HSE06's, 3.09, but HSE06 can overstate the gaps of such compounds, so either may be the nearer.", "The remaining notes are on the crystal's structure and ground state.", "Without a U, the gap in r²SCAN of a compound with moments on an open d shell can be several times too narrow."]}, "run_times": {"this_property": ["r²SCAN single point with band energies, 5 runs (36 atoms, 98 k-points, spin-polarised): from 32 s (bands at 1 k-point) to 4.7 min (bands at 320 k-points) on 16 vCPUs (AMD EPYC), summing to 14 min.", "BoltzTraP2, band interpolation and Boltzmann transport (36 atoms, 10 bands, 227 irreducible k-points): 3 s on 4 vCPUs (AMD EPYC).", "Together these used 3.8 vCPU-hours."]}}